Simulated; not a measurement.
{"formula": "K4OBr2", "space_group": "I4/mmm", "property": "band gap", "method": {"name": "HSE06, without phonons or spin–orbit coupling, but for the values that name the coupling", "program": "dft", "known_error": "In our tests on 150 semiconductors to which it gave 1 to 4 eV, HSE06 missed the measured gap by 0.3 eV on average, and was up to about 1 eV too narrow in ionic ones."}, "structure": {"cell": {"a": 5.092, "c": 16.386}, "sites": [["K", "4c", 0, 0.5, 0], ["K", "4e", 0, 0, 0.1551], ["O", "2a", 0, 0, 0], ["Br", "4e", 0, 0, 0.356]], "relaxed_in": "r²SCAN+rVV10", "starting_structure": "a measured one from the Crystallography Open Database"}, "values": {"band_gap_eV": 2.2, "gap_type": "direct", "valence_top_at": "Γ", "conduction_bottom_at": "Γ", "least_direct_gap_eV": 2.2, "band_gap_with_spin_orbit_eV": 2.19}, "ground_state": {"method": "r²SCAN+rVV10", "program": "dft", "energy_above_hull_meV_per_atom": 2, "band_gap_eV": 1.31, "magnetic_order": "none"}, "notes_on_the_results": {"notes": ["The gap with spin–orbit coupling is HSE06's, less the 0.01 eV that the coupling takes from the gap in r²SCAN on this structure."]}, "run_times": {"this_property": ["HSE06 single point with band energies (7 atoms, 64 k-points, bands at 1 k-point): 11 s on 16 vCPUs (AMD EPYC).", "r²SCAN single point, 2 runs (7 atoms): 6 s (75 k-points) and 9 s (200 k-points) on 4 vCPUs (AMD EPYC).", "r²SCAN single point with band energies, 6 runs (7 atoms, 75 k-points): from 5 s (bands at 6 k-points) to 9 s (bands at 49 k-points) on 4 vCPUs (AMD EPYC), summing to 39 s.", "r²SCAN+SOC single point with band energies (7 atoms, 75 k-points, with a search for the band edges over many further k-points): 7 s on 16 vCPUs (AMD EPYC).", "Together these used 8.4 vCPU-minutes.", "Of these, the runs added for a study of the band edges with spin–orbit coupling (methods run: r²SCAN, r²SCAN+SOC) used 5.5 vCPU-minutes.", "A calculation may also rest on runs that weren't added for it."]}}